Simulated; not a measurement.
{"formula": "Sc4As3Se", "space_group": "Cmmm", "property": "optical response and colour of a metal", "method": {"name": "r²SCAN", "program": "dft", "known_error": "In our tests on 21 metals, its reflectance near 633 nm missed the measured one by 4 percentage points in the median, but by 19 to 28 in copper, TiN and AuAl₂, and in an earlier test by 38 in VN."}, "notes": ["The spectrum is that of independent particles, without local fields or spin–orbit coupling. The free electrons' damping isn't calculated, but taken as 0.1 eV. The transitions between bands are smeared by 0.1 eV, and their lifetimes, which would smooth peaks and dips, are left out.", "A reflectance is a flat surface's at normal incidence, and the colour is that of its mirror reflection in daylight. They and ε are means over polarisations. The film is free-standing and has that mean ε, and the sunlight is AM1.5G. The sphere is far smaller than the wavelength, and a value for a range is a mean over photon energy.", "The lowest plasmon is taken as the first energy at which ε₁ rises through zero with an ε₂ under 2, or under 5 if that zero is sharp. The strongest peak of energy loss can lie far higher. Over 8 eV ε₁ often grazes zero, so the plasmon can be many eV wide, and another zero could have counted. Its energy hasn't been tested against measurement."], "structure": {"cell": {"a": 7.749, "b": 10.932, "c": 3.865}, "sites": [["Sc", "4g", 0.2578, 0, 0], ["Sc", "4j", 0, 0.2533, 0.5], ["As", "2c", 0.5, 0, 0.5], ["As", "4e", 0.25, 0.25, 0], ["Se", "2d", 0, 0, 0.5]], "relaxed_in": "r²SCAN", "starting_structure": "a calculated one from the Alexandria database"}, "values": {"unscreened_plasma_energy_of_free_electrons_eV": 3.83, "polarisation_of_plasmon_and_onset": "none, as they are those of the mean ε", "lowest_plasmon_eV": 17.74, "interband_onset_eV": null, "reflectance_percent": {"450 nm": 39, "550 nm": 36, "633 nm": 35, "650 nm": 35}, "permittivity_at_633_nm": {"ε1": 8.9, "ε2": 8.8}, "interband_ε2": {"0.5 eV": 2.1, "0.75 eV": 1.0, "1 eV": 2.9, "1.25 eV": 5.9, "1.5 eV": 7.5, "2 eV": 8.7, "3 eV": 11, "5 eV": 9.5}, "colour_CIELAB": {"L*": 67, "a*": -1, "b*": -3, "C*": 4}, "sunlight_absorbed_by_an_opaque_piece_percent": 61, "daylight_through_a_10_nm_film_percent": 39, "width_of_hyperbolic_range_eV": 0.0, "absorption_of_a_small_sphere_in_water_um2_per_um3": {"400 to 700 nm": 12, "700 to 1350 nm": 7.4}, "mean_interband_ε2_from_800_to_2500_nm": 3.8}, "ground_state": {"method": "r²SCAN", "program": "dft", "energy_above_hull_meV_per_atom": 1, "magnetic_order": "none"}, "notes_on_the_results": {"notes": ["The free electrons' plasma energy is 3.83 eV (3.8 along a, 3.8 along b and 3.9 along c). The mean ε₁ first rises through zero at 0.96 eV, but with an ε₂ of 4.3 that is too damped to count as a plasmon. With such a loss a zero counts only if its width is under a fifth of its energy, and this one's width is 0.23 eV, which depends on the assumed damping. The lowest zero that is sharp, or has little loss, is the plasmon at 17.74 eV. By axis, the lowest plasmons are: 0.92 eV along a, none under 8 eV (a zero at 1.01 eV is too damped) along b and none under 8 eV (a zero at 0.94 eV is too damped) along c.", "Up to 8 eV, the mean ε₂ of the transitions between bands has local peaks of 12 at 2.8 eV and 7.3 at 6.8 eV. It is already over 1 at 0.3 eV, the lowest energy that is looked at, so no onset is given. A clear window, in which it stays under 1 just above the plasmon, is looked for only where the plasmon lies under 5 eV.", "Between 0.5 and 5 eV, a small sphere of it in water absorbs with its most prominent peak at 0.86 eV, where its cross-section for each volume is 22 μm² per μm³ and ε is −3.1 + 3.6i for the polarisation that absorbs most. By 5 eV that cross-section has risen further, to 50. The sphere's plasmon needs ε₁ near −3.5 and a small ε₂.", "From 6.01 eV to 6.26 eV, ε₁ is negative for one polarisation and positive for another, and that is the widest of several such stretches. But to count as hyperbolic it has to be larger in size than ε₂ in both, and no such range is 0.05 eV wide. Within that stretch it comes nearest at 6.16 eV, where ε is 0.43 + 5.6i along a, 0.23 + 6.1i along b and −0.44 + 5.6i along c."]}, "run_times": {"this_property": ["r²SCAN single point with independent-particle optics (8 atoms, 384 k-points, 68 empty bands): 26 min on 4 vCPUs (AMD EPYC)."]}}